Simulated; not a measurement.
{"formula": "YMnCoSi2", "space_group": "I-4m2", "property": "Bader charges", "method": {"name": "r²SCAN, with Bader's analysis of the density", "program": "our DFT code", "known_error": "In our tests on over 100 crystals, our DFT code's and VASP's mean charges of an element differed by 0.01 e in the median, and by about 0.3 e at most, in perchlorates, where our DFT code's match a calculation with all the electrons."}, "notes": ["A Bader charge is not an oxidation state: in a salt it's usually smaller, and in an alloy it also counts how the atoms share the space.", "Our own script averages the atoms' charges, and gives any maximum of the density on a bond between two like atoms of a non-metal or metalloid to those atoms.", "Electrons between the atoms, as in an electride, count as an atom's unless the density has a maximum there.", "The remaining notes are on the crystal's structure and ground state.", "r²SCAN puts the magnetic metals Cr, Fe and Co too low in energy beside many of their compounds, so one that has been made can seem unstable, most of all where that element is among its competing phases.", "r²SCAN can give a metal moments that are too large, or that the real one lacks, and can choose the wrong order."], "caution": "The crystal's structure or ground state is in some doubt; see the notes after the results.", "values": {"mean_charges_e": {"Y": 1.69, "Mn": 0.3, "Co": -0.47, "Si": -0.76}, "mean_basin_volumes_Å3": {"Y": 14.4, "Mn": 12.6, "Co": 14.3, "Si": 17.8}}, "structure": {"cell": {"a": 3.889, "c": 10.178}, "sites": [["Y", "2a", 0, 0, 0], ["Mn", "2c", 0, 0.5, 0.25], ["Co", "2d", 0, 0.5, 0.75], ["Si", "4e", 0, 0, 0.3813]], "relaxed_in": "r²SCAN", "starting_structure": "a calculated one from the Open Quantum Materials Database"}, "ground_state": {"method": "r²SCAN", "program": "our DFT code", "energy_above_hull_meV_per_atom": 22, "magnetic_order": "ferromagnetic", "kind_of_order_is_decided_in_this_method": false}, "notes_on_the_results": {"notes": ["The remaining notes are on the crystal's structure and ground state.", "The magnetic order is undecided, since the lowest states are too close to rank with confidence."]}, "run_times": {"this_property": ["Our DFT code, r²SCAN single point with Bader charges (5 atoms, 1,176 k-points, spin-polarised): 65 s on 4 vCPUs (AMD EPYC)."]}}